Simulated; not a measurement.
{"formula": "AgInGeS4", "space_group": "I-4", "property": "dielectric response", "method": {"name": "r²SCAN perturbation theory for the field, and r²SCAN+rVV10 finite displacements for the vibrations, at 0 K", "program": "dft", "known_error": "In our tests against measurements, in r²SCAN, electronic permittivities over 5, in transition metals' compounds, were typically 16% too high (12 crystals), and static ones under 20 in those compounds were 13% off (10, mostly measured at room temperature)."}, "notes": ["The indices and the reflectance, at normal incidence, hold well below the gap and above the vibrations, and the polarisability is by Clausius and Mossotti's relation. A single permittivity is a mean over directions, and the single index and the reflectance follow from the mean electronic permittivity. The principal indices are listed lowest first, and the birefringence is their spread.", "Tensors have x along a and y in the plane of a and b, and a Born tensor is that of the atom at its site's listed position, with a row for each direction of the field.", "The listed frequencies are harmonic, at Γ and transverse, with each degenerate set given once. Stability away from Γ wasn't calculated.", "The static permittivity is for a cell that keeps its shape, so it leaves out any part from a piezoelectric strain.", "The remaining notes are on the crystal's structure and ground state.", "r²SCAN+rVV10 puts Cu's and Ag's filled d levels too high, so such a compound's gap is typically 0.6 to 1.1 eV too narrow, and can close."], "structure": {"cell": {"a": 5.84, "c": 9.918}, "sites": [["Ag", "2a", 0, 0, 0], ["In", "2b", 0, 0, 0.5], ["Ge", "2c", 0, 0.5, 0.25], ["S", "8g", 0.232, 0.2601, 0.3579]], "relaxed_in": "r²SCAN+rVV10", "starting_structure": "a calculated one from the Alexandria database"}, "values": {"static_permittivity": 8.86, "electronic_permittivity": 5.75, "ionic_permittivity": 3.11, "refractive_index": 2.4, "principal_refractive_indices": [2.398, 2.399, 2.399], "birefringence": 0.001, "reflectance_below_the_gap": 0.169, "electronic_polarisability_Å3_per_formula_unit": 24.8, "static_permittivity_tensor": [[8.8, 0, 0], [0, 8.8, 0], [0, 0, 9.0]], "electronic_permittivity_tensor": [[5.76, 0, 0], [0, 5.76, 0], [0, 0, 5.75]], "born_charges_e": [{"site": "Ag", "mean": 0.98, "tensor": [[1.04, -0.02, 0], [0.02, 1.04, 0], [0, 0, 0.86]]}, {"site": "In", "mean": 2.97, "tensor": [[2.95, -0.67, 0], [0.67, 2.95, 0], [0, 0, 3.01]]}, {"site": "Ge", "mean": 2.92, "tensor": [[2.83, 0.47, 0], [-0.47, 2.83, 0], [0, 0, 3.11]]}, {"site": "S", "mean": -1.72, "tensor": [[-1.43, 0.05, -0.12], [-0.06, -1.98, 0.76], [-0.35, 0.85, -1.74]]}], "infrared_active_frequencies_cm-1": [52, 65, 106, 168, 178, 200, 308, 334, 353, 393], "permittivity_that_each_adds": [0.59, 0.09, 0.35, 0.01, 0.6, 0.1, 0.7, 0.02, 0.37, 0.28], "other_optical_frequencies_cm-1": [192, 283, 366], "highest_polar_longitudinal_frequency_cm-1": 411}, "ground_state": {"method": "r²SCAN+rVV10", "program": "dft", "energy_above_hull_meV_per_atom": 4, "magnetic_order": "none"}, "notes_on_the_results": {"notes": ["Of the 3.11 that the ions add to the mean permittivity, 0.70 comes from the vibration at 308 cm⁻¹ (kinetic energy 76% S and 16% In), 0.60 from that at 178 cm⁻¹ (78% S) and 0.59 from that at 52 cm⁻¹ (53% Ag and 31% S). The polar vibrations' mean frequency, weighted by what each adds and taken over inverse squares, is 100 cm⁻¹.", "The lowest optical vibration's kinetic energy is 53% Ag and 31% S, and the highest one's 69% S and 30% Ge."]}, "run_times": {"this_property": ["r²SCAN+rVV10 finite-difference Γ-point phonons with their ground state (7 atoms, 5×5×5 k-mesh): 76 s on 16 vCPUs (Intel Xeon).", "r²SCAN DFPT permittivity and Born charges with their ground state (7 atoms, 5×5×5 k-mesh, further k-points of its own for the field's response): 15 s on 16 vCPUs (AMD EPYC).", "Together these used 24 vCPU-minutes."]}}